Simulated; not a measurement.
{"formula": "YCu2", "space_group": "Imma", "property": "optical response and colour of a metal", "method": {"name": "r²SCAN", "program": "dft", "known_error": "In our tests on 21 metals, its reflectance near 633 nm missed the measured one by 4 percentage points in the median, but by 19 to 28 in copper, TiN and AuAl₂, and in an earlier test by 38 in VN."}, "notes": ["The spectrum is that of independent particles, without local fields or spin–orbit coupling. The free electrons' damping isn't calculated, but taken as 0.1 eV. The transitions between bands are smeared by 0.1 eV, and their lifetimes, which would smooth peaks and dips, are left out.", "A reflectance is a flat surface's at normal incidence, and the colour is that of its mirror reflection in daylight. They and ε are means over polarisations. The film is free-standing and has that mean ε, and the sunlight is AM1.5G. The sphere is far smaller than the wavelength, and a value for a range is a mean over photon energy. The dip is the lowest clear local minimum from 390 to 750 nm, and its place is only rough.", "r²SCAN puts the filled d bands of Cu too high, so any transitions from them begin too low, in a true metal by some tenths of an eV.", "The lowest plasmon is taken as the first energy at which ε₁ rises through zero with an ε₂ under 2, or under 5 if that zero is sharp. The strongest peak of energy loss can lie far higher. Over 8 eV ε₁ often grazes zero, so the plasmon can be many eV wide, and another zero could have counted. Its energy hasn't been tested against measurement."], "caution": "The crystal's structure or ground state is in some doubt; see the notes after the results.", "values": {"unscreened_plasma_energy_of_free_electrons_eV": 4.32, "least_unscreened_plasma_energy_over_polarisations_eV": 3.78, "polarisation_of_plasmon_and_onset": "along a", "lowest_plasmon_eV": 12.81, "interband_onset_eV": null, "reflectance_percent": {"450 nm": 46, "550 nm": 61, "633 nm": 74, "650 nm": 74}, "permittivity_at_633_nm": {"ε1": -14, "ε2": 12}, "dip_in_reflectance": {"wavelength_nm": 470, "reflectance_percent": 45}, "interband_ε2": {"0.5 eV": 99, "0.75 eV": 63, "1 eV": 43, "1.25 eV": 30, "1.5 eV": 23, "2 eV": 11, "3 eV": 10, "5 eV": 5.1}, "plasmonic_quality_−ε1/ε2_at_633_nm": 1.2, "colour_CIELAB": {"L*": 83, "a*": 7, "b*": 15, "C*": 17}, "sunlight_absorbed_by_an_opaque_piece_percent": 32, "daylight_through_a_10_nm_film_percent": 40, "width_of_hyperbolic_range_eV": 0.0, "absorption_of_a_small_sphere_in_water_um2_per_um3": {"400 to 700 nm": 24, "700 to 1350 nm": 3.8}, "mean_interband_ε2_from_800_to_2500_nm": 48}, "structure": {"cell": {"a": 4.294, "b": 6.83, "c": 7.214}, "sites": [["Y", "4e", 0, 0.25, 0.0446], ["Cu", "8h", 0, 0.0539, 0.6651]], "relaxed_in": "r²SCAN", "starting_structure": "a measured one from the Crystallography Open Database"}, "ground_state": {"method": "r²SCAN", "program": "dft", "energy_above_hull_meV_per_atom": 0, "magnetic_order": "none"}, "notes_on_the_results": {"notes": ["The free electrons' plasma energy is 4.32 eV (5.2 along a, 3.8 along b and 3.8 along c). The plasmon is given for light polarised along a, where the crystal conducts best. That polarisation's ε₁ first rises through zero at 2.52 eV, but with an ε₂ of 6.4 that is too damped to count as a plasmon. The lowest zero that is sharp, or has little loss, is the plasmon at 12.81 eV.", "Up to 8 eV, the mean ε₂ of the transitions between bands has local peaks of 11 at 2.9 eV and 4.6 at 6.3 eV. For light polarised along a, the ε₂ of the transitions between bands is already over 1 at 0.3 eV, the lowest energy that is looked at, so no onset is given. A clear window, in which it stays under 1 just above the plasmon, is looked for only where the plasmon lies under 5 eV.", "At 633 nm, depending on the polarisation, it reflects 76% along a, 70% along b and 75% along c, a contrast of 5 points by the unrounded values.", "Between 0.5 and 5 eV, a small sphere of it in water absorbs with its most prominent peak at 2.36 eV, where its cross-section for each volume is 33 μm² per μm³ and ε is −2.6 + 5.3i for the polarisation that absorbs most. By 5 eV that cross-section has risen further, to 99. The sphere's plasmon needs ε₁ near −3.5 and a small ε₂.", "From 5.87 eV to 6.26 eV, ε₁ is negative for one polarisation and positive for another, and that is the widest of several such stretches. But to count as hyperbolic it has to be larger in size than ε₂ in both, and no such range is 0.05 eV wide. Within that stretch it comes nearest at 6.15 eV, where ε is 1.4 + 5.0i along a, −1.1 + 4.1i along b and −1.1 + 4.0i along c.", "The remaining notes are on the crystal's structure and ground state.", "Learned potentials relaxed some other structures of this formula and put them higher, and DFT didn't calculate them, so one may still be lower."]}, "run_times": {"this_property": ["r²SCAN single point with independent-particle optics (6 atoms, 576 k-points, 42 empty bands): 40 min on 4 vCPUs (Intel Xeon)."]}}